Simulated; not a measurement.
{"material": "amorphous SiO₂/largely crystalline HfO₂ with an oxide layer of 75% V and 25% Nb", "family": "dipole layers between amorphous silica and largely crystalline hafnia", "design": {"dopant": "V", "codopant": "Nb", "share": 25}, "added_cations_1e14_per_cm2": {"Nb": 1.81, "V": 5.44}, "method": "Learned potentials made this structure. NEP89 quenched the two films, and PET-MAD relaxed them, and then, with every mass set to 25 u, melted the middle of the stack at 5000 K, held it at 3200 K for 4.5 ps, cooled it to 1400 K in 9 ps and then to 100 K, and relaxed it. r²SCAN at 500 eV (PAW, Γ point, dipole correction) then relaxed it for up to 12 steps, towards 0.12 eV/Å. Atoms tagged 0 stayed where the potentials put them, and those tagged 2 moved as one body. The undoped stacks' and crystalline oxides' values were calculated beforehand in the DFT code, with the same PAW files. A threshold shift is the vacuum step of a blank, which is the same stack with a layer of HfO₂, less this stack's.", "check_against_measurements": "This method missed its check: for six elements, differences between mean shifts were 0.32 V off, where 0.25 was allowed and predicting no change gives 0.44. That supports a large change's direction, and not its size. The other quantities are unchecked. No measured shift was compared for Nb. No measured shift was compared for V.", "limits": "There is no silicon channel, gate metal or fixed charge, and the layer was put at the interface by hand. The potentials have no explicit long-range electrostatics. PET-MAD's energies favour large dipoles more than r²SCAN's do, so it probably exaggerates differences between layers. The slab's free faces can set its gap. The melt's height is fixed by an assumed volume for each oxide, which the added thickness mostly repeats.", "note": "This is one small glass. Its step scatters from glass to glass by 0.6 to 1.2 V, depending on the layer, so only the mean of many is a prediction. A state's shares are as the DFT code divides it among the atoms, and another division would give other shares.", "zero_of_the_shifts": "The blank only adds HfO₂ to HfO₂, which should shift nothing, yet its vacuum step lies 0.26 ± 0.05 V from that of the stack with no layer, for an unknown cause. So the zero of these shifts is unsure by about that much, and those from the blank were mostly more negative than the measured ones.", "threshold_shift_of_all_cells_V": {"mean": -0.271, "standard_error": 0.072, "cells": 125, "mean_from_the_stack_with_no_layer": -0.012}, "r2SCAN": {"vacuum_step_hafnia_less_silica_eV": -1.623, "slab_gap_eV": 1.229, "highest_filled_state_shares": {"Si": 0.06, "O": 0.94, "Hf": 0.0, "Nb": 0.0, "V": 0.0}, "lowest_empty_state_shares": {"Si": 0.0, "O": 0.25, "Hf": 0.02, "Nb": 0.01, "V": 0.71}, "threshold_shift_V": 0.463, "largest_force_left_eV_per_angstrom": 0.092, "dopants": {"Nb": {"effective_coordination_number": 5.66, "oxygen_bond_angstrom": 1.997, "share_of_its_oxygens_on_Si": 0.0, "share_of_its_oxygens_on_Hf": 0.92}, "V": {"effective_coordination_number": 3.99, "oxygen_bond_angstrom": 1.727, "share_of_its_oxygens_on_Si": 0.13, "share_of_its_oxygens_on_Hf": 0.65}}, "Si_O_Si_bridges": 44, "oxygens_on_one_Si": 7, "O_O_bonds": 0}, "structure_from_the_learned_potentials": {"cell_angstrom": [10.5, 10.5, 30.0], "elements": "Si Si O O Si O Si O Si Si O O O O O O Si O O Si O O Si O O O O O Si O O O O Si O O Si Si O O Si O Si Si O O Si Si O O O O O O Si O O O O O O O Si O O Si O Si Si O O Si O O O O O O Hf O Hf O O O Hf O O O O O O O Hf O O Hf O O O Hf O Hf Hf Hf Hf O Hf O Hf Hf O Hf O O O O O Hf O O Hf Hf O O Hf Hf O O O O O O O O O Hf Hf O O O Hf O Hf Hf O Nb O O O O O O V O O O V V O O O V O V V Nb O O O O O O", "tags": "0101000011100001110111100100111111100110000111000101011000111001111011102221111221112111112212221111212212212112212121122121211112111222112111121111111111111111111111111111", "positions_angstrom": [[4.026, 0.804, 6.011], [8.814, 4.917, 13.324], [7.85, 9.579, 5.165], [7.688, 6.654, 9.967], [6.425, 9.243, 5.922], [7.815, 1.216, 8.378], [9.622, 6.257, 5.84], [5.628, 2.714, 8.658], [4.747, 7.941, 10.57], [2.711, 2.568, 10.488], [1.361, 5.545, 11.526], [0.784, 2.546, 5.32], [5.471, 4.987, 5.371], [0.204, 5.222, 5.139], [9.85, 6.064, 7.458], [5.371, 7.61, 9.114], [7.122, 2.606, 8.058], [1.719, 10.008, 9.438], [6.724, 6.075, 7.432], [6.439, 6.393, 8.959], [10.371, 4.454, 9.647], [3.605, 3.853, 10.1], [0.424, 4.269, 11.18], [9.876, 7.841, 5.493], [8.093, 5.905, 5.33], [4.372, 9.511, 10.605], [2.8, 4.302, 5.259], [1.184, 4.244, 7.332], [7.437, 7.019, 11.546], [6.214, 2.079, 13.165], [1.578, 6.288, 8.988], [2.233, 2.015, 9.056], [6.846, 10.362, 14.708], [4.716, 4.043, 8.955], [5.725, 5.095, 9.6], [3.598, 0.368, 7.544], [8.024, 10.09, 8.288], [1.862, 6.719, 10.536], [5.892, 7.555, 11.679], [4.524, 2.376, 5.855], [1.084, 0.961, 5.623], [5.212, 10.276, 5.538], [9.383, 9.387, 5.734], [8.646, 9.656, 11.278], [9.724, 4.123, 12.242], [3.657, 1.507, 11.237], [1.238, 4.073, 5.72], [2.177, 0.593, 8.333], [4.113, 4.438, 7.512], [3.273, 2.134, 15.005], [6.049, 7.687, 5.524], [3.411, 7.061, 10.808], [2.629, 0.649, 5.142], [8.174, 9.489, 9.74], [7.278, 3.566, 15.684], [6.734, 9.429, 7.524], [9.28, 9.691, 7.34], [1.032, 0.646, 7.211], [7.835, 3.662, 7.235], [1.395, 2.969, 11.331], [0.931, 7.992, 10.868], [10.432, 10.447, 5.041], [4.257, 4.004, 5.954], [7.632, 0.188, 11.964], [7.683, 5.761, 12.52], [1.119, 9.581, 10.896], [10.171, 10.204, 11.264], [0.467, 5.274, 8.352], [3.722, 10.476, 11.749], [8.491, 8.19, 11.966], [2.192, 10.021, 12.027], [6.55, 6.152, 5.837], [5.467, 9.848, 24.147], [7.933, 8.429, 22.804], [2.918, 9.972, 24.26], [6.646, 10.359, 20.517], [1.422, 2.572, 20.59], [0.146, 1.125, 22.231], [2.241, 3.126, 18.868], [10.44, 9.999, 24.303], [9.769, 1.425, 23.95], [9.18, 10.01, 20.438], [0.194, 8.337, 22.245], [3.444, 3.468, 17.086], [9.536, 4.762, 23.817], [0.345, 2.597, 18.352], [4.033, 10.16, 20.171], [2.473, 7.634, 14.072], [5.343, 8.441, 21.998], [0.32, 4.815, 22.306], [3.029, 6.629, 24.188], [7.957, 4.577, 22.633], [10.324, 1.275, 20.06], [0.532, 3.088, 24.096], [8.402, 6.455, 24.278], [6.689, 10.033, 22.577], [5.878, 1.824, 18.472], [0.457, 0.087, 18.161], [5.375, 5.083, 22.152], [2.406, 9.933, 18.818], [5.497, 1.373, 22.341], [6.44, 9.15, 16.242], [4.172, 8.311, 23.698], [1.862, 3.084, 22.571], [4.994, 1.491, 20.233], [2.685, 8.338, 22.284], [1.574, 10.035, 22.654], [8.891, 2.513, 20.692], [4.224, 1.125, 23.951], [10.352, 8.272, 20.158], [3.63, 8.336, 18.465], [9.594, 8.104, 23.855], [0.342, 6.515, 24.159], [6.567, 6.723, 20.459], [2.762, 4.876, 22.343], [1.457, 6.792, 20.453], [5.75, 1.815, 24.959], [5.221, 4.943, 20.153], [6.188, 2.415, 15.791], [8.62, 3.035, 24.659], [6.898, 6.403, 22.76], [10.166, 4.201, 17.347], [8.008, 0.945, 23.229], [1.522, 4.992, 18.412], [4.292, 5.012, 23.852], [8.131, 6.268, 19.066], [3.122, 1.289, 18.338], [0.998, 3.747, 15.817], [4.746, 10.248, 16.442], [3.448, 3.089, 24.021], [9.239, 6.726, 20.61], [8.726, 8.363, 18.775], [3.287, 5.033, 14.716], [5.52, 6.841, 24.134], [2.702, 1.22, 22.429], [1.655, 6.539, 22.59], [4.664, 1.645, 16.737], [9.412, 6.149, 17.234], [5.98, 4.368, 24.638], [3.934, 3.322, 20.063], [9.43, 7.29, 15.588], [1.156, 8.18, 18.519], [5.125, 8.39, 19.955], [6.809, 2.882, 23.719], [3.961, 6.588, 20.136], [7.748, 2.968, 19.286], [8.35, 3.377, 16.905], [1.316, 10.049, 20.508], [6.411, 3.07, 20.641], [8.143, 10.025, 17.022], [9.727, 5.926, 14.215], [2.138, 6.796, 16.58], [9.907, 10.411, 16.698], [6.683, 4.698, 18.78], [10.038, 1.172, 15.763], [6.377, 4.943, 15.928], [6.371, 0.513, 13.19], [7.895, 9.96, 19.043], [8.108, 3.846, 14.328], [4.835, 7.341, 15.77], [4.72, 10.336, 12.998], [2.68, 3.591, 15.538], [7.63, 7.776, 15.32], [3.121, 6.765, 15.219], [5.54, 6.121, 16.852], [2.405, 6.712, 18.804], [6.618, 7.082, 17.695], [6.31, 9.29, 18.456], [9.082, 4.439, 19.118], [10.422, 9.022, 15.8], [4.316, 5.637, 17.919], [8.496, 1.144, 18.739]]}, "structure_after_r2SCAN": {"cell_angstrom": [10.5, 10.5, 30.0], "elements": "Si Si O O Si O Si O Si Si O O O O O O Si O O Si O O Si O O O O O Si O O O O Si O O Si Si O O Si O Si Si O O Si Si O O O O O O Si O O O O O O O Si O O Si O Si Si O O Si O O O O O O Hf O Hf O O O Hf O O O O O O O Hf O O Hf O O O Hf O Hf Hf Hf Hf O Hf O Hf Hf O Hf O O O O O Hf O O Hf Hf O O Hf Hf O O O O O O O O O Hf Hf O O O Hf O Hf Hf O Nb O O O O O O V O O O V V O O O V O V V Nb O O O O O O", "tags": "0101000011100001110111100100111111100110000111000101011000111001111011102221111221112111112212221111212212212112212121122121211112111222112111121111111111111111111111111111", "positions_angstrom": [[4.026, 0.804, 6.011], [8.921, 5.134, 13.344], [7.85, 9.579, 5.165], [7.696, 6.693, 9.966], [6.425, 9.243, 5.922], [7.815, 1.216, 8.378], [9.622, 6.257, 5.84], [5.628, 2.714, 8.658], [4.77, 7.999, 10.541], [2.71, 2.603, 10.472], [1.437, 5.58, 11.506], [0.784, 2.546, 5.32], [5.471, 4.987, 5.371], [0.204, 5.222, 5.139], [9.85, 6.064, 7.458], [5.392, 7.641, 9.096], [7.063, 2.546, 7.942], [1.747, 10.003, 9.445], [6.724, 6.075, 7.432], [6.447, 6.411, 8.954], [10.382, 4.484, 9.667], [3.598, 3.884, 10.074], [0.466, 4.325, 11.19], [9.876, 7.841, 5.493], [8.093, 5.905, 5.33], [4.426, 9.575, 10.601], [2.8, 4.302, 5.259], [1.184, 4.244, 7.332], [7.452, 7.104, 11.533], [6.267, 2.279, 13.12], [1.571, 6.313, 8.973], [2.218, 2.014, 9.064], [6.944, 10.678, 14.726], [4.732, 4.053, 8.945], [5.732, 5.114, 9.596], [3.598, 0.368, 7.544], [8.024, 10.09, 8.288], [1.884, 6.763, 10.506], [5.902, 7.61, 11.661], [4.524, 2.376, 5.855], [1.084, 0.961, 5.623], [5.212, 10.276, 5.538], [9.383, 9.387, 5.734], [8.672, 9.745, 11.28], [9.8, 4.273, 12.296], [3.672, 1.563, 11.23], [1.238, 4.073, 5.72], [2.177, 0.593, 8.333], [4.113, 4.438, 7.512], [3.441, 2.518, 15.111], [6.049, 7.687, 5.524], [3.427, 7.134, 10.762], [2.629, 0.649, 5.142], [8.193, 9.531, 9.756], [7.447, 3.91, 15.772], [6.734, 9.429, 7.524], [9.28, 9.691, 7.34], [1.032, 0.646, 7.211], [7.668, 3.527, 6.959], [1.402, 3.003, 11.331], [0.948, 8.019, 10.892], [10.432, 10.447, 5.041], [4.257, 4.004, 5.954], [7.691, 0.312, 11.971], [7.728, 5.877, 12.538], [1.156, 9.607, 10.91], [10.214, 10.246, 11.29], [0.467, 5.274, 8.352], [3.774, 10.538, 11.74], [8.484, 8.287, 11.973], [2.252, 10.05, 12.025], [6.55, 6.152, 5.837], [5.674, 10.352, 24.196], [8.14, 8.933, 22.854], [3.124, 10.476, 24.31], [6.862, 10.896, 20.57], [1.612, 3.064, 20.641], [0.346, 1.625, 22.278], [2.441, 3.595, 18.924], [10.647, 10.504, 24.353], [9.976, 1.929, 24.0], [9.374, 10.495, 20.495], [0.396, 8.833, 22.294], [3.637, 3.939, 17.132], [9.742, 5.267, 23.867], [0.549, 3.039, 18.405], [4.236, 10.63, 20.213], [2.643, 8.016, 14.134], [5.555, 8.939, 22.049], [0.523, 5.318, 22.358], [3.235, 7.133, 24.237], [8.164, 5.081, 22.683], [10.524, 1.767, 20.106], [0.739, 3.592, 24.146], [8.608, 6.959, 24.328], [6.895, 10.537, 22.627], [6.054, 2.31, 18.532], [0.657, 0.522, 18.148], [5.592, 5.572, 22.203], [2.603, 10.393, 18.854], [5.703, 1.877, 22.391], [6.638, 9.551, 16.331], [4.379, 8.815, 23.748], [2.068, 3.588, 22.621], [5.184, 1.963, 20.292], [2.891, 8.842, 22.334], [1.78, 10.539, 22.703], [9.086, 2.988, 20.717], [4.43, 1.629, 24.0], [10.546, 8.753, 20.211], [3.823, 8.79, 18.527], [9.801, 8.608, 23.905], [0.548, 7.019, 24.209], [6.756, 7.209, 20.486], [2.969, 5.38, 22.393], [1.643, 7.283, 20.512], [5.956, 2.319, 25.008], [5.414, 5.419, 20.208], [6.365, 2.754, 15.834], [8.826, 3.539, 24.709], [7.105, 6.907, 22.81], [10.337, 4.631, 17.402], [8.214, 1.449, 23.279], [1.712, 5.455, 18.476], [4.498, 5.516, 23.902], [8.338, 6.754, 19.093], [3.303, 1.759, 18.398], [1.188, 4.194, 15.883], [4.94, 10.649, 16.573], [3.655, 3.593, 24.071], [9.431, 7.205, 20.648], [8.943, 8.842, 18.811], [3.495, 5.438, 14.776], [5.727, 7.345, 24.184], [2.909, 1.724, 22.479], [1.862, 7.043, 22.639], [4.821, 2.048, 16.791], [9.598, 6.576, 17.213], [6.187, 4.872, 24.688], [4.121, 3.806, 20.116], [9.6, 7.645, 15.52], [1.352, 8.638, 18.564], [5.304, 8.846, 20.016], [7.016, 3.386, 23.769], [4.136, 7.044, 20.205], [7.916, 3.448, 19.322], [8.508, 3.768, 17.014], [1.512, 10.538, 20.542], [6.604, 3.556, 20.69], [8.326, 10.48, 17.066], [9.806, 6.212, 14.185], [2.363, 7.229, 16.663], [10.104, 10.79, 16.699], [6.882, 5.18, 18.829], [10.23, 1.546, 15.751], [6.57, 5.305, 16.003], [6.433, 0.714, 13.177], [8.098, 10.442, 19.106], [8.273, 4.096, 14.413], [5.033, 7.72, 15.813], [4.808, 10.474, 12.976], [2.863, 4.011, 15.594], [7.812, 8.169, 15.376], [3.316, 7.168, 15.281], [5.754, 6.525, 16.909], [2.595, 7.171, 18.862], [6.827, 7.538, 17.712], [6.519, 9.733, 18.554], [9.28, 4.913, 19.154], [10.577, 9.385, 15.804], [4.541, 6.085, 18.004], [8.67, 1.608, 18.777]]}, "run_times": ["melt and quench of 2 cells with the learned potential PET-MAD, 64 runs (172 atoms): 3,737 to 7,446 s each on 4 vCPUs (AMD EPYC, Intel Xeon).", "r²SCAN relaxation, 128 runs (172 atoms): 113 to 1,363 s each on 16 vCPUs (AMD EPYC, Intel Xeon).", "HSE06 single point, 4 runs (172 atoms): 660 to 1,230 s each on 16 vCPUs (AMD EPYC, Intel Xeon)."]}